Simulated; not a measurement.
{"formula": "C12H17PS", "space_group": "P1", "property": "spin–orbit splittings at the band edges", "method": {"name": "r²SCAN with spin–orbit coupling", "program": "dft", "known_error": "In our tests on 11 semiconductors with no atom heavier than tellurium, r²SCAN's split-off energies were typically 5% under the measured ones (in Carrier and Wei, arXiv:cond-mat/0403409), while its gaps are usually too narrow, and its spin splittings have had only one test against measurement (Sakano et al., arXiv:1205.3005)."}, "notes": ["The bands, and so the gap, were made self-consistent with spin–orbit coupling, with no atom moved.", "Coordinates of k are in the reciprocal axes of the conventional cell.", "The remaining notes are on the crystal's structure and ground state.", "In a crystal of molecules, the gap in r²SCAN+rVV10 was typically 35 to 45% narrower than by G₀W₀ in our tests."], "structure": {"cell": {"a": 7.013, "b": 8.947, "c": 9.89, "alpha": 75.68, "beta": 84.7, "gamma": 83.24}, "sites": [["C", "1a", 0, 0, 0], ["C", "1a", 0.0164, 0.5415, 0.6759], ["C", "1a", 0.0241, 0.9619, 0.7655], ["C", "1a", 0.1187, 0.1974, 0.221], ["C", "1a", 0.1412, 0.4745, 0.5668], ["C", "1a", 0.1313, 0.1002, 0.3723], ["C", "1a", 0.1493, 0.3667, 0.2037], ["C", "1a", 0.1599, 0.9292, 0.3691], ["C", "1a", 0.1863, 0.046, 0.9801], ["C", "1a", 0.2098, 0.0071, 0.7457], ["C", "1a", 0.2901, 0.0497, 0.8522], ["C", "1a", 0.3259, 0.9102, 0.2607], ["C", "1a", 0.3424, 0.7604, 0.2125], ["C", "1a", 0.5042, 0.6452, 0.8673], ["C", "1a", 0.625, 0.2219, 0.418], ["C", "1a", 0.6446, 0.3734, 0.3432], ["C", "1a", 0.6431, 0.1807, 0.5616], ["C", "1a", 0.6653, 0.5336, 0.8251], ["C", "1a", 0.6824, 0.4835, 0.412], ["C", "1a", 0.6817, 0.2902, 0.6307], ["C", "1a", 0.7004, 0.4429, 0.5562], ["C", "1a", 0.8455, 0.5072, 0.9089], ["C", "1a", 0.9194, 0.9592, 0.8926], ["C", "1a", 1.0113, 0.4378, 0.8245], ["H", "1a", 0.003, 0.1276, 0.4366], ["H", "1a", 0.0277, 0.8935, 0.341], ["H", "1a", 0.0627, 0.6537, 0.6786], ["H", "1a", 0.0359, 0.4204, 0.2649], ["H", "1a", 0.1017, 0.3603, 0.5658], ["H", "1a", 0.1504, 0.4283, 0.8695], ["H", "1a", 0.1271, 0.5496, 0.4621], ["H", "1a", 0.1472, 0.4322, 0.095], ["H", "1a", 0.1935, 0.8538, 0.4711], ["H", "1a", 0.2124, 0.748, 0.1649], ["H", "1a", 0.255, 0.1309, 0.4161], ["H", "1a", 0.2927, 0.4617, 0.5896], ["H", "1a", 0.2931, 0.0084, 0.6476], ["H", "1a", 0.2877, 0.3764, 0.2414], ["H", "1a", 0.365, 0.6619, 0.3018], ["H", "1a", 0.3831, 0.6631, 0.8011], ["H", "1a", 0.4337, 0.0872, 0.8374], ["H", "1a", 0.4641, 0.7548, 0.1359], ["H", "1a", 0.4609, 0.9182, 0.305], ["H", "1a", 0.4518, 0.5984, 0.9753], ["H", "1a", 0.5526, 0.7589, 0.8589], ["H", "1a", 0.6089, 0.4215, 0.8391], ["H", "1a", 0.5984, 0.1363, 0.3628], ["H", "1a", 0.6299, 0.4047, 0.2312], ["H", "1a", 0.6305, 0.062, 0.6192], ["H", "1a", 0.6968, 0.6024, 0.3552], ["H", "1a", 0.6966, 0.2547, 0.7425], ["H", "1a", 0.7731, 0.9273, 0.9086], ["H", "1a", 0.8178, 0.4317, 1.0125], ["H", "1a", 0.8804, 0.6182, 0.9237], ["H", "1a", 0.9147, 0.9975, 0.0976], ["H", "1a", 0.9598, 0.9298, 0.6823], ["H", "1a", 0.986, 0.3201, 0.8214], ["H", "1a", 0.978, 0.1886, 0.1847], ["P", "1a", 0.2994, 0.0906, 0.1213], ["P", "1a", 0.7591, 0.588, 0.6409], ["S", "1a", 0.5408, 0.1856, 0.0584], ["S", "1a", 0.6859, 0.8, 0.535]], "relaxed_in": "r²SCAN+rVV10", "starting_structure": "a measured one from the Crystallography Open Database"}, "values": {"r²SCAN_gap_without_the_coupling_eV": 3.6, "r²SCAN_gap_with_the_coupling_eV": 3.6, "valence_top_at": "near k = (0, 0.25, −0.29)", "conduction_bottom_at": "near k = (0.38, −0.21, 0.46)", "valence_spin_splitting_meV": 5, "conduction_spin_splitting_meV": 0}, "ground_state": {"method": "r²SCAN+rVV10", "program": "dft", "energy_above_hull_meV_per_atom": 76, "magnetic_order": "none"}, "notes_on_the_results": {"notes": ["Without the coupling, neither edge is a threefold level that lies clear of the other bands, so no split-off energy is given.", "Spins at the valence edge: the band's two branches lie 5.2 meV apart. The edge lies 0.200 Å⁻¹ from the zone-boundary point k = (0, 0, 0.5), where time reversal makes them meet, and 3.0 meV higher than the band there. Near that point they part by 2αk, with α of 0.05 eV Å roughly along [1 2 −1] and next to nothing across it. But the edge lies in a direction in which they part far less, so it has been moved by something else, and no linear coefficient describes it.", "Spins at the conduction edge: the band's two branches lie within 1 meV of each other. The edge lies 0.175 Å⁻¹ from the zone-boundary point k = (0.5, 0, 0.5), where time reversal makes them meet, and 9.1 meV lower than the band there. That is more than the splitting, so the edge has been moved by something else, and no linear coefficient describes it.", "The remaining notes are on the crystal's structure and ground state.", "Its volume ends 6% smaller than in the measured structure from which it began. The calculation leaves out thermal and zero-point expansion."]}, "run_times": {"this_property": ["r²SCAN single point, 2 runs (62 atoms): 7 s (18 k-points) and 34 s (80 k-points) on 16 vCPUs (AMD EPYC).", "r²SCAN single point with band energies, 3 runs (62 atoms, 18 k-points): from 22 s (bands at 30 k-points) to 69 s (bands at 96 k-points) on 16 vCPUs, summing to 2.1 min.", "r²SCAN+SOC single point with band energies (62 atoms, 18 k-points, with a search for the band edges over many further k-points): 92 s on 16 vCPUs (AMD EPYC).", "Together these used 69 vCPU-minutes."]}}